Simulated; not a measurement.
{"formula": "RuRh5Pt6", "space_group": "Immm", "property": "Bader charges", "method": {"name": "r²SCAN, with Bader's analysis of the density", "program": "our DFT code", "known_error": "In our tests on over 100 crystals, our DFT code's and VASP's mean charges of an element differed by 0.01 e in the median, and by about 0.3 e at most, in perchlorates, where our DFT code's match a calculation with all the electrons."}, "notes": ["A Bader charge is not an oxidation state: in a salt it's usually smaller, and in an alloy it also counts how the atoms share the space.", "Our own script averages the atoms' charges, and gives any maximum of the density on a bond between two like atoms of a non-metal or metalloid to those atoms.", "Electrons between the atoms, as in an electride, count as an atom's unless the density has a maximum there.", "The values leave out spin–orbit coupling.", "The remaining notes are on the crystal's structure and ground state.", "The magnetic orders were compared without spin–orbit coupling, which is strong on Ru, and can change which is lowest.", "r²SCAN can give a metal moments that are too large, or that the real one lacks, and can choose the wrong order."], "values": {"mean_charges_e": {"Ru": 0.46, "Rh": 0.17, "Pt": -0.22}, "mean_basin_volumes_Å3": {"Ru": 13.1, "Rh": 13.5, "Pt": 15.6}}, "structure": {"cell": {"a": 3.87, "b": 7.752, "c": 11.615}, "sites": [["Ru", "2a", 0, 0, 0], ["Rh", "2d", 0.5, 0, 0.5], ["Rh", "4i", 0, 0, 0.335], ["Rh", "4j", 0.5, 0, 0.1641], ["Pt", "4h", 0, 0.2515, 0.5], ["Pt", "8l", 0, 0.2491, 0.1667]], "relaxed_in": "r²SCAN", "starting_structure": "a calculated one from the Alexandria database"}, "ground_state": {"method": "r²SCAN", "program": "our DFT code", "energy_above_hull_meV_per_atom": 21, "magnetic_order": "antiferromagnetic"}, "run_times": {"this_property": ["Our DFT code, r²SCAN single point with Bader charges (24 atoms, 270 k-points, spin-polarised): 3.3 min on 16 vCPUs (Intel Xeon)."]}}